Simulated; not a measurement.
{"material": "amorphous Si₁O₁.₇₁N₀.₁₉ on GaN", "family": "amorphous insulators on GaN and silicon carbide", "design": {"channel": "GaN", "host": "Si", "guest": "Si", "share": 0.1, "nitrogen": 0.1}, "what": "one cell of amorphous Si₁O₁.₇₁N₀.₁₉", "formula": "N8O70Si41", "method": "Quenched from the melt with the learned potential PET-MAD, which also gave the vibrations, and relaxed with its cell in r²SCAN (our DFT code). The gap with vibrations is from one snapshot, so its difference from the gap at rest is noisy. A gap is at Γ. It passes over one filled level for every 20 anions, and up to as many empty ones that are spread over fewer than ten atoms. The optical permittivity is from r²SCAN in VASP.", "check_against_measurements": {"summary": "Barriers for holes were compared with 18 photoemission values from three groups, mostly of simple oxides on GaN. A change of insulator within one group's values was 0.63 eV off, against 1.03 eV for predicting no change, but among the metal oxides alone it was hardly better than predicting no change. Barriers for electrons failed the same check (1.6 eV off, no better than no change), and oxynitrides, the interface's own dipole and the other properties are unchecked.", "properties": {"barrier for holes": {"bar": "missed, with an error in a change of 0.63 eV, where 0.5 was allowed and predicting no change gives 1.03", "least_change_taken_as_resolved": "0.65 eV"}}, "failed": {"barrier for electrons": "an error in a change of 1.63 eV, against a bar of 0.50 and 1.60 for predicting no change"}}, "known_limit": "Against 12 measured cases on GaN and SiC, ten of this method's conduction edges were within about 0.8 eV, as often high as low. MgO's was about 3 eV too low, and that of an oxide of Al and Ti 1.5 eV too high. So a change in the barrier for electrons between insulators was no better than predicting none.", "caveats": ["By our own rule, a cell is partly crystallised if its cations' strongest Bragg peak is over half a perfect crystal's. Glassy ones have 0.15 to 0.4 of it, and some lie between.", "The hybrid's gaps of these glasses can miss those of real films by about 2 eV either way. Silica's is 9.9 eV against a measured 8.9 (Afanas'ev and Stesmans, 2000), and MgO's barriers on GaN are 2.3 eV for holes and 0.1 for electrons, against a measured 1.2 and 2.8 (Supardan and colleagues, 2019)."], "quench_ps": 13.8, "partly_crystallised": false, "density_g_cm3": 2.228, "optical_permittivity_zz": 2.252, "gap_ev": {"r2scan": 4.942, "hse06": 5.839, "dielectric_dependent_pbe0": 8.356, "dielectric_dependent_pbe0_with_vibrations": 8.15}, "cations": {"Si": {"anions_around": 3.951, "median_bond_angstrom": 1.626}}, "largest_force_left_ev_angstrom": 0.022, "structure_from_learned_potential": {"lattice_angstrom": [[12.126, 0.0, 0.0], [0.0, 12.126, 0.0], [0.0, 0.0, 12.126]], "sites_fractional": [["O", 0.6261, 0.1779, 0.8685], ["Si", 0.1988, 0.6862, 0.307], ["O", 0.3226, 0.1665, 0.1773], ["O", 0.8674, 0.5275, 0.9338], ["Si", 0.8314, 0.9515, 0.0229], ["O", 0.9671, 0.8241, 0.2425], ["Si", 0.6213, 0.5019, 0.7825], ["O", 0.9637, 0.9383, 0.0068], ["O", 0.641, 0.0255, 0.698], ["Si", 0.7161, 0.8016, 0.4444], ["O", 0.1451, 0.4885, 0.7718], ["O", 0.355, 0.7812, 0.5936], ["N", 0.4883, 0.6003, 0.2711], ["O", 0.77, 0.1748, 0.3459], ["O", 0.2421, 0.7751, 0.0531], ["O", 0.114, 0.2581, 0.5146], ["O", 0.981, 0.2188, 0.3434], ["O", 0.5407, 0.4829, 0.6745], ["Si", 0.6032, 0.0046, 0.5701], ["Si", 0.1985, 0.2571, 0.6199], ["O", 0.0756, 0.5211, 0.9769], ["O", 0.7753, 0.2328, 0.7349], ["O", 0.7111, 0.3197, 0.4965], ["O", 0.7667, 0.9114, 0.915], ["O", 0.551, 0.5549, 0.8831], ["Si", 0.7432, 0.8001, 0.8507], ["Si", 0.5326, 0.6742, 0.9395], ["O", 0.9394, 0.5533, 0.7284], ["Si", 0.2772, 0.2904, 0.2135], ["Si", 0.3058, 0.436, 0.0396], ["O", 0.6271, 0.7249, 0.3786], ["Si", 0.3206, 0.6648, 0.5359], ["O", 0.2341, 0.6882, 0.4358], ["Si", 0.8741, 0.1868, 0.0346], ["Si", 0.9555, 0.5441, 0.0348], ["O", 0.7966, 0.0787, 0.0325], ["N", 0.2305, 0.3454, 0.0963], ["Si", 0.0615, 0.0294, 0.9897], ["O", 0.2685, 0.937, 0.481], ["Si", 0.8116, 0.5135, 0.2245], ["O", 0.0011, 0.1505, 0.0072], ["O", 0.4937, 0.0053, 0.8557], ["O", 0.3177, 0.0321, 0.7422], ["Si", 0.7122, 0.7001, 0.6514], ["O", 0.7299, 0.8136, 0.7189], ["Si", 0.3866, 0.8793, 0.5074], ["O", 0.3638, 0.3831, 0.2751], ["Si", 0.0928, 0.0981, 0.7451], ["N", 0.4398, 0.6045, 0.4857], ["Si", 0.7235, 0.2692, 0.8506], ["Si", 0.2869, 0.7608, 0.9281], ["O", 0.1329, 0.0785, 0.4112], ["O", 0.2716, 0.5874, 0.2525], ["O", 0.7784, 0.7224, 0.5348], ["N", 0.7293, 0.5877, 0.7427], ["Si", 0.389, 0.0839, 0.6425], ["Si", 0.5484, 0.5618, 0.5658], ["O", 0.7917, 0.866, 0.3571], ["O", 0.1966, 0.6801, 0.8697], ["O", 0.2891, 0.1418, 0.5626], ["O", 0.8519, 0.721, 0.8628], ["O", 0.2578, 0.377, 0.6143], ["Si", 0.95, 0.4652, 0.6262], ["O", 0.1874, 0.2676, 0.3091], ["O", 0.5458, 0.6776, 0.0722], ["N", 0.1635, 0.9978, 0.0873], ["O", 0.7966, 0.4375, 0.3351], ["Si", 0.2937, 0.0641, 0.0957], ["O", 0.0739, 0.6466, 0.2883], ["O", 0.9711, 0.6667, 0.0898], ["Si", 0.9676, 0.6925, 0.2222], ["Si", 0.4977, 0.6889, 0.3829], ["Si", 0.744, 0.1927, 0.4749], ["N", 0.1649, 0.2135, 0.7403], ["O", 0.1192, 0.019, 0.6308], ["O", 0.3325, 0.085, 0.9681], ["O", 0.8529, 0.4849, 0.5376], ["O", 0.8153, 0.2713, 0.9485], ["O", 0.4796, 0.1627, 0.7014], ["Si", 0.1029, 0.2085, 0.3913], ["Si", 0.3803, 0.5122, 0.238], ["O", 0.9102, 0.4701, 0.1382], ["Si", 0.8816, 0.1631, 0.2754], ["Si", 0.889, 0.2159, 0.6691], ["O", 0.4053, 0.4982, 0.1032], ["O", 0.1048, 0.0281, 0.8616], ["O", 0.7926, 0.8901, 0.1361], ["O", 0.6256, 0.7561, 0.8946], ["O", 0.264, 0.5899, 0.6273], ["N", 0.4604, 0.9876, 0.5644], ["O", 0.6698, 0.3895, 0.8333], ["O", 0.6436, 0.5169, 0.4826], ["O", 0.9448, 0.3378, 0.6651], ["O", 0.5853, 0.6823, 0.6155], ["O", 0.0715, 0.4895, 0.5743], ["O", 0.8596, 0.6324, 0.2719], ["Si", 0.2328, 0.8773, 0.1395], ["Si", 0.185, 0.4855, 0.6455], ["Si", 0.3593, 0.0015, 0.8661], ["Si", 0.7527, 0.4411, 0.4607], ["O", 0.6525, 0.8955, 0.5147], ["O", 0.3022, 0.8834, 0.8814], ["O", 0.3473, 0.9504, 0.1491], ["O", 0.436, 0.8109, 0.3998], ["N", 0.6938, 0.5289, 0.1589], ["O", 0.4072, 0.7072, 0.9161], ["O", 0.2117, 0.8097, 0.254], ["Si", 0.5848, 0.5984, 0.1686], ["Si", 0.5658, 0.0942, 0.7854], ["O", 0.8532, 0.168, 0.5487], ["O", 0.8706, 0.2298, 0.1607], ["Si", 0.8501, 0.5934, 0.819], ["Si", 0.1918, 0.0358, 0.5218], ["Si", 0.1689, 0.5496, 0.8855], ["Si", 0.8619, 0.905, 0.2508], ["O", 0.9604, 0.1238, 0.7316], ["O", 0.2856, 0.4945, 0.9257], ["O", 0.9036, 0.0314, 0.2592], ["O", 0.6412, 0.113, 0.5027]]}, "structure_after_r2scan": {"lattice_angstrom": [[12.339, -0.06, 0.013], [-0.06, 12.009, -0.174], [0.013, -0.174, 11.988]], "sites_fractional": [["O", 0.6275, 0.1811, 0.8748], ["Si", 0.2012, 0.6894, 0.303], ["O", 0.3123, 0.1745, 0.1812], ["O", 0.8687, 0.5245, 0.9263], ["Si", 0.8319, 0.951, 0.0246], ["O", 0.9668, 0.8218, 0.2493], ["Si", 0.6243, 0.4981, 0.7763], ["O", 0.9612, 0.9371, 0.0043], ["O", 0.6353, 0.0244, 0.7034], ["Si", 0.7148, 0.8017, 0.4423], ["O", 0.1394, 0.4905, 0.7652], ["O", 0.3592, 0.7814, 0.5933], ["N", 0.4904, 0.5979, 0.2651], ["O", 0.7727, 0.1692, 0.3482], ["O", 0.2457, 0.7756, 0.0553], ["O", 0.1109, 0.2498, 0.5275], ["O", 0.9824, 0.2158, 0.3539], ["O", 0.5455, 0.476, 0.6666], ["Si", 0.6016, 0.0048, 0.5726], ["Si", 0.2007, 0.2553, 0.628], ["O", 0.0722, 0.5218, 0.9731], ["O", 0.7816, 0.2266, 0.7425], ["O", 0.7151, 0.3195, 0.4992], ["O", 0.7629, 0.914, 0.9168], ["O", 0.5513, 0.5533, 0.8755], ["Si", 0.7393, 0.8004, 0.8507], ["Si", 0.5314, 0.6734, 0.9348], ["O", 0.9395, 0.5629, 0.7211], ["Si", 0.2671, 0.2988, 0.2202], ["Si", 0.2944, 0.4314, 0.0387], ["O", 0.6263, 0.7252, 0.3729], ["Si", 0.3243, 0.6632, 0.5326], ["O", 0.2398, 0.6875, 0.432], ["Si", 0.8759, 0.189, 0.04], ["Si", 0.9532, 0.542, 0.0303], ["O", 0.7996, 0.0794, 0.0404], ["N", 0.2154, 0.3517, 0.1048], ["Si", 0.0586, 0.0286, 0.99], ["O", 0.2717, 0.9353, 0.4819], ["Si", 0.8135, 0.5105, 0.2216], ["O", 0.9992, 0.151, 0.0078], ["O", 0.4902, 0.0104, 0.8635], ["O", 0.3196, 0.0305, 0.7429], ["Si", 0.7132, 0.6973, 0.6473], ["O", 0.7333, 0.8122, 0.7173], ["Si", 0.3881, 0.8794, 0.5067], ["O", 0.357, 0.3908, 0.278], ["Si", 0.0957, 0.0996, 0.7477], ["N", 0.4426, 0.602, 0.4825], ["Si", 0.7266, 0.2697, 0.856], ["Si", 0.2896, 0.7595, 0.9288], ["O", 0.1402, 0.0773, 0.4092], ["O", 0.2765, 0.5969, 0.2397], ["O", 0.7761, 0.7204, 0.5289], ["N", 0.7309, 0.5841, 0.7368], ["Si", 0.39, 0.0859, 0.6455], ["Si", 0.5506, 0.5581, 0.5603], ["O", 0.7903, 0.8686, 0.3579], ["O", 0.1989, 0.6784, 0.8696], ["O", 0.2908, 0.1432, 0.5666], ["O", 0.8446, 0.7209, 0.8672], ["O", 0.2562, 0.3769, 0.6139], ["Si", 0.9505, 0.4685, 0.6202], ["O", 0.1839, 0.2761, 0.3216], ["O", 0.5479, 0.675, 0.0685], ["N", 0.1596, 0.9987, 0.0872], ["O", 0.7937, 0.4299, 0.3277], ["Si", 0.2862, 0.0694, 0.0978], ["O", 0.0788, 0.6456, 0.2848], ["O", 0.9679, 0.6654, 0.0903], ["Si", 0.9703, 0.6891, 0.2252], ["Si", 0.4993, 0.6877, 0.3798], ["Si", 0.7457, 0.1906, 0.4784], ["N", 0.1711, 0.2139, 0.7503], ["O", 0.1222, 0.0191, 0.6304], ["O", 0.3261, 0.0898, 0.97], ["O", 0.8559, 0.486, 0.5297], ["O", 0.8148, 0.2735, 0.9572], ["O", 0.4789, 0.1655, 0.7088], ["Si", 0.1033, 0.2072, 0.3987], ["Si", 0.3797, 0.5154, 0.2307], ["O", 0.9082, 0.4659, 0.1315], ["Si", 0.8851, 0.1619, 0.2806], ["Si", 0.8919, 0.2169, 0.6716], ["O", 0.4006, 0.4895, 0.0953], ["O", 0.1027, 0.0255, 0.8611], ["O", 0.7966, 0.8852, 0.1361], ["O", 0.6205, 0.7589, 0.8892], ["O", 0.2626, 0.5902, 0.6219], ["N", 0.4611, 0.9905, 0.5636], ["O", 0.6744, 0.3893, 0.8315], ["O", 0.6461, 0.5157, 0.4755], ["O", 0.9411, 0.3428, 0.6654], ["O", 0.5872, 0.6796, 0.6149], ["O", 0.071, 0.4877, 0.5664], ["O", 0.8669, 0.6259, 0.2779], ["Si", 0.2299, 0.8812, 0.1413], ["Si", 0.1824, 0.4865, 0.6388], ["Si", 0.3581, 0.003, 0.8686], ["Si", 0.7541, 0.4396, 0.456], ["O", 0.6503, 0.8938, 0.5165], ["O", 0.3046, 0.8824, 0.8827], ["O", 0.3408, 0.9583, 0.152], ["O", 0.4376, 0.8096, 0.3973], ["N", 0.6998, 0.5354, 0.1553], ["O", 0.4073, 0.7045, 0.9153], ["O", 0.2082, 0.8161, 0.2568], ["Si", 0.5897, 0.5994, 0.1656], ["Si", 0.5629, 0.0967, 0.7921], ["O", 0.8531, 0.1652, 0.551], ["O", 0.877, 0.2328, 0.1687], ["Si", 0.849, 0.5941, 0.8148], ["Si", 0.1954, 0.0352, 0.5216], ["Si", 0.1655, 0.5482, 0.883], ["Si", 0.8637, 0.9029, 0.2525], ["O", 0.9673, 0.1289, 0.731], ["O", 0.2758, 0.4868, 0.9231], ["O", 0.9082, 0.0299, 0.259], ["O", 0.6429, 0.1131, 0.5079]]}, "run_times": ["r²SCAN and HSE06 on the channel's crystal in our DFT code (4 atoms): 11 s on 16 vCPUs (Intel Xeon).", "melt, quench and vibrations of the glass with PET-MAD, 6 runs (119 atoms): 1,652 to 2,579 s each on 4 vCPUs (AMD EPYC).", "r²SCAN relaxation of the glass in our DFT code, 6 runs (119 atoms): 101 to 241 s each on 16 vCPUs (AMD EPYC, Intel Xeon).", "levels of the glass in our DFT code, once with HSE06 and twice with dielectric-dependent PBE0, 6 runs (119 atoms): 208 to 285 s each on 16 vCPUs (AMD EPYC).", "melt and quench of the insulator on the channel with PET-MAD, 10 runs (301 atoms): 789 to 1,526 s each on 16 vCPUs (AMD EPYC, Intel Xeon).", "r²SCAN relaxation of the stack in our DFT code, 10 runs (391 atoms): 359 to 948 s each on 16 vCPUs (AMD EPYC, Intel Xeon)."]}